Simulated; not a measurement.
{"formula": "FePt5Ag2", "space_group": "I4/mmm", "property": "magnetic ground state among collinear orders", "method": {"name": "r²SCAN", "program": "dft", "known_error": "On metals of V to Ni other than oxides and halides in our tests, it told rightly whether a magnet has a net moment or is an antiferromagnet in 82 of 96, made strong magnets' net moments 14% too large on average, and gave moments to 13 of 22 that have no magnetic order. Its competing phases and elements may have used any of our builds. Put on one zero, their energies agreed within 0.13 meV per atom in nine of ten, but about one magnetic run in fifty ended in another state."}, "notes": ["The moments are spins alone, and a site's is that within a sphere whose radius is about 0.4 of its atom's shortest bond.", "A label such as Pt1 counts that element's sites, in the structure's order.", "The values with spin–orbit coupling rest on a further run, with no atom moved and the spins started along c. All the others leave it out.", "Moments that are too large can reverse the polarisation's sign, as they do in iron.", "r²SCAN puts the magnetic metals Cr, Fe and Co too low in energy beside many of their compounds, so one that has been made can seem unstable, most of all where that element is among its competing phases.", "In our tests r²SCAN made most magnetic metals' net moments too large, a few by over half. A weak moment can be several times too large, and even a large one may not be real."], "caution": "Some of these results are doubtful; see the notes after them.", "values": {"magnetic_order": "ferromagnetic", "kind_of_order_is_decided_in_this_method": true, "net_moment_μB_per_formula_unit": 5.09, "magnetisation_T": 0.48, "site_moments_μB": {"Fe": 3.54, "Pt1": 0.46, "Pt2": 0.31}, "spin_polarisation_at_fermi_level_percent": -19, "with_spin_orbit": {"sizes_of_spin_moments_μB": {"Fe": 3.52, "Pt": {"from": 0.29, "to": 0.43}}, "net_spin_moment_μB_per_formula_unit": 4.94}, "without_it_on_the_same_k_points": {"sizes_of_spin_moments_μB": {"Fe": 3.54, "Pt": {"from": 0.31, "to": 0.47}}, "net_spin_moment_μB_per_formula_unit": 5.09}, "list_of_orders": [{"order": "parallel spins", "energy_meV_per_magnetic_atom": 0}, {"order": "spins opposed in none of the Fe–Fe pairs at 3.95 Å and half at 8.38 Å", "energy_meV_per_magnetic_atom": 16.1}, {"order": "spins opposed in none of the Fe–Fe pairs at 3.95 Å and all at 8.38 Å", "energy_meV_per_magnetic_atom": 26}, {"order": "spins opposed in half of the Fe–Fe pairs at 3.95 Å and half at 8.38 Å", "energy_meV_per_magnetic_atom": 74}, {"order": "spins opposed in all of the Fe–Fe pairs at 3.95 Å and half at 8.38 Å", "energy_meV_per_magnetic_atom": 134}]}, "structure": {"cell": {"a": 3.953, "c": 15.793}, "sites": [["Fe", "2a", 0, 0, 0], ["Pt", "2b", 0, 0, 0.5], ["Pt", "8g", 0, 0.5, 0.1169], ["Ag", "4e", 0, 0, 0.2505]], "relaxed_in": "r²SCAN", "starting_structure": "a calculated one from the Alexandria database"}, "ground_state": {"method": "r²SCAN", "program": "dft", "energy_above_hull_meV_per_atom": 41}, "notes_on_the_results": {"notes": ["By their coarse meshes of k-points, the list's energies can be several meV off.", "The polarisation is averaged over about 0.1 eV, and is negative since it favours the minority spin.", "This is the lowest state found from seven collinear starts. The list's distances and energies, per Fe, are from rougher runs with fewer k-points, on the structure relaxed from parallel spins. With the full k-points, and relaxed only where that promised a gain, the best other state of short period (spins opposed in none of the pairs at 3.95 Å and all at 8.38 Å) lies 20 meV per Fe higher. An order that turns over less often, as with two layers up and two down, or unevenly, as with one spin in four, lies closer to parallel spins, at +9.6 meV per Fe with the full k-points, but isn't counted as the best other state. The list leaves out the state without moments, which lies at +2241."]}}